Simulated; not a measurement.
{"formula": "Ba3NdRu2O9", "space_group": "P6_3/mmc", "property": "a calculation that gave no result", "of": {"calculation": "the electrons' response", "settings": {"functional": "hse06"}}, "method": {"name": "the electrons' response in HSE06, for the crystal as relaxed in r²SCAN", "program": "our DFT code"}, "notes": ["The remaining notes are on the crystal's structure and ground state.", "Nd is calculated as trivalent, with its 4f electrons held in the core, so their moment and levels are left out. Its PAW file is pslibrary's, regenerated with an added f projector that was set by agreement with VASP.", "r²SCAN can choose the wrong magnetic order, or give one to a crystal that really has none."], "caution": "The crystal's structure or ground state is in some doubt; see the notes after the results.", "structure": {"cell": {"a": 5.954, "c": 14.896}, "sites": [["Ba", "2b", 0, 0, 0.25], ["Ba", "4f", "1/3", "2/3", 0.1075], ["Nd", "2a", 0, 0, 0], ["Ru", "4f", "1/3", "2/3", 0.6642], ["O", "6h", 0.5106, 0.0212, 0.25], ["O", "12k", 0.1775, 0.355, 0.594]], "relaxed_in": "r²SCAN", "starting_structure": "a measured one from the Crystallography Open Database"}, "ground_state": {"method": "r²SCAN", "program": "our DFT code", "energy_above_hull_meV_per_atom": 0, "magnetic_order_without_4f_moments": "antiferromagnetic"}, "notes_on_the_results": {"notes": ["It was stopped before it finished.", "The remaining notes are on the crystal's structure and ground state.", "Without a U, the gap in r²SCAN of a compound with moments on an open d shell can be several times too narrow.", "The ground state leaves out spin–orbit coupling, which is strong on Ru, and can change or remove the moments, and with them the order and any gap."]}, "run_times": {"this_calculation": ["Our DFT code, HSE06 single point (60 atoms, 12 k-points, spin-polarised): 3.0 h on 16 vCPUs (AMD EPYC).", "Our DFT code, HSE06 DFPT permittivity and Born charges with their ground state, unfinished (60 atoms, 12 k-points, spin-polarised): 10 h on 32 vCPUs (AMD EPYC).", "Together these used 368 vCPU-hours."]}}